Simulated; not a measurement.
{"formula": "Fe(CO3)(O2)", "space_group": "P1", "property": "band gap", "method": {"name": "HSE06, without phonons or spin–orbit coupling", "program": "dft", "known_error": "In our tests on 44 magnetic insulators of 3d metals, HSE06 missed the measured gap, mostly an edge of absorption, by 0.7 eV on average, and was usually too wide."}, "notes": ["Whether the gap is direct is judged in the zone of the magnetic cell, which is twice as large as the crystal's primitive cell and folds its bands.", "Excitations within a partly filled d shell can absorb light far below this gap.", "The remaining notes are on the crystal's structure and ground state.", "r²SCAN+U+rVV10 can choose the wrong magnetic order, or give one to a crystal that really has none."], "caution": "The crystal's structure or ground state is in some doubt; see the notes after the results.", "structure": {"cell": {"a": 3.808, "b": 4.425, "c": 4.564, "alpha": 82.5, "beta": 78.27, "gamma": 88.47}, "sites": [["Fe", "1a", 0, 0, 0], ["C", "1a", 0.4916, 0.4894, 0.0027], ["O", "1a", 0.0568, -0.0061, 0.5478], ["O", "1a", 0.2974, 0.3828, 0.8462], ["O", "1a", 0.4948, 0.7866, 1.0041], ["O", "1a", 0.681, 0.3273, 0.1605], ["O", "1a", 0.8998, 0.7897, 0.4408]], "relaxed_in": "r²SCAN+U+rVV10 (U = 2.5 eV on Fe)", "starting_structure": "a calculated one from the Alexandria database"}, "values": {"band_gap_eV": 2.96, "gap_type": "indirect, but nearly direct", "least_direct_gap_eV": 2.99, "sizes_of_the_largest_moments_within_atomic_spheres_μB": {"Fe": 3.95, "O": 0.41}}, "ground_state": {"method": "r²SCAN+U+rVV10", "program": "dft", "energy_above_hull_meV_per_atom": 165, "band_gap_eV": 1.55, "magnetic_order": "antiferromagnetic"}, "notes_on_the_results": {"notes": ["The remaining notes are on the crystal's structure and ground state.", "The crystal's relaxation moved far from the starting structure.", "The crystal's strongest bonds, judged by their lengths, formed layers before its relaxation, and now form a three-dimensional network."]}, "run_times": {"this_property": ["HSE06 single point with band energies (14 atoms, 60 k-points, bands at 8 k-points, spin-polarised): 58 s on 16 vCPUs (AMD EPYC)."]}}